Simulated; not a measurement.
{"formula": "MgGeB2O6", "space_group": "C2/c", "property": "refractive index and optical absorption", "method": {"name": "r²SCAN by independent particles, moved to HSE06's gap, without excitons, local fields, phonons or spin–orbit coupling", "program": "dft", "known_error": "In our tests on 54 crystals with direct gaps over 1.2 eV, it missed the refractive index measured below the gap by 3% on average, while Abbe numbers were about a quarter too high, and absorption near the edge was often only half the measured."}, "notes": ["Coordinates of k are in the reciprocal axes of the conventional cell.", "The remaining notes are on the crystal's structure and ground state.", "The gap in r²SCAN is typically 20 to 30% too narrow, by our tests."], "caution": "The crystal's structure or ground state is in some doubt; see the notes after the results.", "values": {"refractive_index_at_long_wavelengths": 1.73, "electronic_permittivity": 2.98, "refractive_index_at_589_nm": 1.74, "refractive_index_at_589_nm_by_polarisation": {"at 31° from a": 1.71, "along b": 1.74, "at 54° from c": 1.77}, "birefringence_at_long_wavelengths": 0.06, "birefringence_at_589_nm": 0.061, "abbe_number": 78, "onset_of_direct_absorption_at_1_per_μm_eV": 6.6, "onset_above_band_gap_eV": 0.88, "onset_of_direct_absorption_at_10_per_μm_eV": 7.47, "direct_absorption_at_589_nm_per_μm": 0, "efficiency_of_an_ideal_solar_cell_0.5_μm_thick_by_direct_absorption_percent": 0.0}, "structure": {"cell": {"a": 9.247, "b": 8.187, "c": 5, "beta": 113.12}, "sites": [["Mg", "4e", 0, 0.1002, 0.25], ["Ge", "4e", 0, 0.7203, 0.25], ["B", "8f", 0.2068, 0.4199, 0.1703], ["O", "8f", 0.1107, 0.2769, 0.136], ["O", "8f", 0.1243, 0.1026, 0.6854], ["O", "8f", 0.1588, 0.4535, 0.8357]], "relaxed_in": "r²SCAN", "starting_structure": "a calculated one from the Alexandria database"}, "ground_state": {"method": "r²SCAN", "program": "dft", "energy_above_hull_meV_per_atom": 88, "magnetic_order": "none"}, "notes_on_the_results": {"notes": ["Every transition is moved up by 1.30 eV, which makes the least direct gap 6.24 eV, as in HSE06. The band gap in HSE06 is 5.71 eV, and without phonons nothing is absorbed between the two.", "The transition across r²SCAN's least direct gap, at a point near k = (0.12, 0, −0.04), is weak: its Kane energy 2|p|²/m is 0.25 eV, as a mean over polarisations. The first transition at that point whose mean Kane energy is 1 eV or more lies 0.50 eV higher.", "Direct absorption that is under 1 per μm, but can still matter in a thick piece, begins at the least direct gap of 6.24 eV.", "Some polarisation reaches 1 per μm at 6.25 eV, and at 6.95 eV all of them do, a spread of 0.70 eV. The first polarisation lies at 26° from c and the last nearly perpendicular to the ab plane, 59° apart. In between, the strongest absorption falls back to 1.7 per μm, at 6.58 eV.", "Up to 13 eV, the mean ε₂, smoothed by 0.1 eV, has a peak of 3.8 at 12.1 eV.", "The onsets share the error of HSE06's gap. In our tests on crystals other than halides to which it gave 4 to 6 eV, HSE06 missed 14 measured band gaps by 0.4 eV on average, nearly always too narrow, and 28 edges of absorption by as much, either way.", "The remaining notes are on the crystal's structure and ground state.", "The crystal lies 88 meV per atom above another structure of this formula, one from Alexandria in space group R-3."]}, "run_times": {"this_property": ["HSE06 single point with band energies (20 atoms, 36 k-points, bands at 5 k-points): 14 s on 16 vCPUs (AMD EPYC).", "r²SCAN single point with independent-particle optics (20 atoms, 108 k-points, 54-point k-mesh for the optics, 112 bands, k·p interpolation between the k-points): 45 s on 4 vCPUs (AMD EPYC).", "r²SCAN single point with independent-particle optics (20 atoms, 108 k-points, 1 k-point for the optics, 32 empty bands): 18 s on 4 vCPUs (AMD EPYC).", "Together these used 7.9 vCPU-minutes."]}}